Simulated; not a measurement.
{"formula": "Bi3(O2)(PO4)3", "space_group": "C2", "property": "phonon spectrum", "method": {"name": "harmonic phonons by finite displacements in r²SCAN", "program": "Our DFT code for the forces and phonopy 4.13 for the interpolation, with our own scripts for the force constants and sums", "known_error": "In our tests of r²SCAN, 11 of 136 crystals with a measured structure had an imaginary mode, and in 7 crystals whose lowest mode was at 20i to 73i cm⁻¹, VASP's lay within 9 cm⁻¹ of it."}, "notes": ["The force constants are from frozen waves at 6 distinct wavevectors, on a superlattice that is at least 12 Å across.", "The LO–TO splitting is from Born charges and ε∞ found by perturbation theory in our DFT code with PBEsol, on the crystal as relaxed in PBEsol, so the longitudinal modes and the highest frequency are less sure than the rest.", "The zone's boundary is listed only where a wave doubles the cell.", "The dispersion's lines are in the reciprocal axes of the conventional cell, and run from Γ up to the wave that doubles the primitive cell. A point with * is interpolated, which is least sure for the lowest branches, and can make a real mode imaginary. At ζ = 0 the longitudinal modes have their shift for that direction.", "A negative frequency is an imaginary one.", "Wavevectors q are in the reciprocal axes of the conventional cell.", "The vibrations are calculated without spin–orbit coupling, which can shift them with such heavy atoms.", "The remaining notes are on the crystal's structure and ground state.", "Where the moments lie on non-metals, the gap in r²SCAN can be far narrower than a hybrid functional's.", "r²SCAN can choose the wrong magnetic order, or give one to a crystal that really has none."], "caution": "Some of these results are doubtful; see the notes after them.", "values": {"has_imaginary_modes": true, "most_imaginary_frequency_cm-1": -50, "most_imaginary_at": "Γ", "highest_frequency_cm-1": 1601, "optical_frequencies_at_gamma_cm-1": [-50, 66, 67, 74, 82, 87, 87, 97, 99, 108, 117, 125, 133, 135, 146, 149, 156, 158, 169, 172, 183, 197, 202, 206, 211, 214, 246, 255, 258, 373, 374, 395, 440, 467, 468, 526, 526, 546, 552, 570, 570, 587, 588, 588, 958, 961, 962, 970, 974, 984, 988, 993, 998, 1017, 1067, 1068, 1601], "frequencies_at_zone_boundary_cm-1": {"q = (0, 0, 1/2)": [-50, 53, 54, 57, 64, 69, 78, 80, 99, 99, 105, 109, 116, 127, 134, 139, 141, 143, 152, 160, 164, 169, 176, 180, 224, 226, 229, 241, 270, 278, 283, 286, 362, 382, 388, 422, 433, 435, 523, 534, 535, 555, 556, 556, 618, 618, 618, 958, 962, 962, 973, 979, 983, 984, 989, 1002, 1035, 1117, 1121, 1601], "q = (1, 0, 0)": [-48, 41, 53, 55, 60, 70, 78, 87, 90, 96, 113, 116, 119, 128, 134, 134, 138, 147, 148, 163, 166, 183, 183, 190, 195, 196, 208, 212, 225, 258, 290, 300, 380, 384, 388, 450, 460, 473, 524, 539, 544, 556, 561, 578, 585, 586, 587, 959, 960, 961, 970, 985, 996, 1005, 1007, 1022, 1044, 1079, 1084, 1601], "q = (1/2, 1/2, 1/2)": [-48, 46, 59, 63, 70, 75, 83, 87, 93, 103, 111, 116, 120, 127, 128, 138, 146, 151, 154, 162, 172, 180, 187, 206, 220, 231, 239, 249, 255, 283, 306, 312, 376, 381, 387, 422, 425, 426, 527, 531, 535, 551, 554, 560, 611, 613, 618, 957, 960, 961, 979, 986, 993, 1000, 1003, 1017, 1033, 1084, 1118, 1601], "q = (1/2, 1/2, 0)": [-47, 40, 52, 54, 60, 73, 77, 89, 92, 97, 107, 108, 118, 130, 134, 135, 142, 147, 152, 160, 171, 174, 184, 185, 196, 203, 209, 219, 223, 256, 289, 300, 380, 382, 389, 448, 462, 471, 524, 539, 544, 555, 561, 576, 586, 587, 587, 958, 960, 962, 976, 989, 992, 1003, 1012, 1022, 1043, 1074, 1080, 1601], "q = (1, 0, 1/2)": [-47, 40, 61, 62, 68, 76, 84, 85, 97, 103, 109, 119, 121, 131, 133, 136, 144, 152, 155, 166, 172, 174, 186, 199, 223, 230, 237, 251, 256, 285, 304, 314, 376, 383, 386, 420, 426, 426, 527, 532, 534, 552, 553, 561, 612, 613, 617, 959, 961, 962, 973, 980, 997, 998, 1006, 1015, 1037, 1087, 1121, 1601]}, "dispersion_cm-1": {"(ζ, 0, 0)": {"ζ = 0": [-50, 0, 0, 0, 67, 70, 74, 82, 87, 89, 97, 108, 112, 117, 133, 134, 146, 148, 155, 158, 169, 171, 182, 188, 197, 204, 206, 211, 214, 249, 258, 304, 373, 376, 395, 440, 467, 468, 526, 533, 546, 552, 570, 573, 587, 588, 588, 958, 961, 962, 970, 984, 988, 993, 998, 1017, 1049, 1068, 1095, 1601], "ζ = 1/2*": [-49, 31, 36, 51, 64, 67, 77, 80, 87, 92, 104, 114, 119, 127, 130, 134, 142, 148, 156, 157, 168, 173, 185, 187, 195, 203, 208, 212, 219, 251, 274, 302, 377, 379, 392, 443, 464, 470, 525, 535, 546, 552, 567, 575, 584, 586, 591, 958, 960, 962, 972, 985, 990, 998, 1012, 1013, 1047, 1071, 1091, 1601], "ζ = 1": [-48, 41, 53, 55, 60, 70, 78, 87, 90, 96, 113, 116, 119, 128, 134, 134, 138, 147, 148, 163, 166, 183, 183, 190, 195, 196, 208, 212, 225, 258, 290, 300, 380, 384, 388, 450, 460, 473, 524, 539, 544, 556, 561, 578, 585, 586, 587, 959, 960, 961, 970, 985, 996, 1005, 1007, 1022, 1044, 1079, 1084, 1601]}, "(0, ζ, 0)": {"ζ = 0": [-50, 0, 0, 0, 66, 70, 74, 82, 87, 89, 99, 101, 117, 125, 131, 135, 137, 149, 156, 158, 167, 172, 183, 192, 202, 204, 206, 211, 214, 246, 255, 305, 374, 374, 395, 440, 467, 468, 526, 534, 546, 552, 570, 572, 587, 588, 588, 958, 961, 963, 974, 982, 988, 993, 998, 1017, 1049, 1067, 1088, 1601], "ζ = 1/2*": [-48, 41, 52, 55, 64, 68, 75, 90, 90, 100, 107, 108, 124, 130, 131, 140, 142, 149, 150, 166, 170, 174, 180, 187, 198, 200, 213, 218, 225, 256, 286, 300, 379, 381, 389, 449, 461, 471, 524, 539, 544, 555, 561, 577, 584, 587, 588, 956, 958, 961, 985, 987, 991, 1006, 1011, 1022, 1047, 1069, 1076, 1601], "ζ = 1": [-48, 41, 53, 55, 60, 70, 78, 87, 90, 96, 113, 116, 119, 128, 134, 134, 138, 147, 148, 163, 166, 183, 183, 190, 195, 196, 208, 212, 225, 258, 290, 300, 380, 384, 388, 450, 460, 473, 524, 539, 544, 556, 561, 578, 585, 586, 587, 959, 960, 961, 970, 985, 996, 1005, 1007, 1022, 1044, 1079, 1084, 1601]}, "(0, 0, ζ)": {"ζ = 0": [-50, 0, 0, 0, 66, 67, 82, 82, 87, 87, 97, 99, 108, 117, 125, 133, 144, 146, 154, 158, 162, 169, 180, 183, 197, 206, 211, 214, 240, 253, 258, 306, 373, 374, 395, 440, 467, 468, 526, 526, 548, 552, 570, 570, 587, 588, 620, 958, 961, 962, 970, 974, 984, 988, 994, 998, 1067, 1068, 1122, 1601], "ζ = 1/4*": [-50, 30, 33, 61, 66, 71, 78, 82, 87, 94, 102, 103, 111, 126, 129, 135, 138, 145, 151, 157, 163, 170, 178, 185, 213, 215, 226, 238, 245, 253, 266, 303, 367, 379, 392, 434, 445, 454, 523, 528, 544, 552, 559, 563, 602, 608, 622, 958, 961, 962, 972, 979, 982, 986, 992, 1000, 1044, 1097, 1124, 1601], "ζ = 1/2": [-50, 53, 54, 57, 64, 69, 78, 80, 99, 99, 105, 109, 116, 127, 134, 139, 141, 143, 152, 160, 164, 169, 176, 180, 224, 226, 229, 241, 270, 278, 283, 286, 362, 382, 388, 422, 433, 435, 523, 534, 535, 555, 556, 556, 618, 618, 618, 958, 962, 962, 973, 979, 983, 984, 989, 1002, 1035, 1117, 1121, 1601]}}, "density_of_states": {"bin_width_cm-1": 100, "percent_of_modes": [15, 24, 12, 7, 5, 12, 3, 0, 0, 11, 7, 1, 0, 0, 0, 0, 2], "percent_imaginary": 1.7}, "mean_frequency_cm-1": null, "zero_point_energy_meV_per_atom": null, "vibrational_entropy_J_per_K_mol_atoms": null, "isochoric_heat_capacity_J_per_K_mol_atoms": null}, "structure": {"cell": {"a": 12.227, "b": 7.071, "c": 6.471, "beta": 90.53}, "sites": [["Bi", "2a", 0, 0, 0], ["Bi", "4c", 0.2444, 0.7321, 0.333], ["P", "2b", 0, 0.042, 0.5], ["P", "4c", 0.2217, 0.709, 0.8316], ["O", "4c", 0.0154, 0.4436, 0.0888], ["O", "4c", 0.0607, 0.9203, 0.3398], ["O", "4c", 0.0796, 0.1653, 0.6275], ["O", "4c", 0.1214, 0.7712, 0.9569], ["O", "4c", 0.1879, 0.1747, 0.0052], ["O", "4c", 0.1974, 0.529, 0.7042], ["O", "4c", 0.2453, 0.3597, 0.3286]], "relaxed_in": "r²SCAN", "starting_structure": "a calculated one from the Alexandria database"}, "ground_state": {"method": "r²SCAN", "program": "our DFT code", "energy_above_hull_meV_per_atom": 17, "magnetic_order": "ferromagnetic", "kind_of_order_is_decided_in_this_method": false}, "notes_on_the_results": {"notes": ["There are imaginary modes at 6 of the 6 wavevectors that were calculated. The lowest calculated mode is 50i cm⁻¹ at Γ. It has 97% of its kinetic energy on O. O moves furthest. So the crystal would distort at 0 K, unless zero-point motion prevents it. Heat can make such a structure stable, which harmonic phonons can't show.", "The optical frequencies at Γ are without the shift of the longitudinal modes, which takes none above the highest.", "The sums over the modes don't count as values, since they need every mode to be real. With every imaginary mode, which is 1.7% of all, taken as a real one of the same size, the sums over the zone give a mean frequency of 433 cm⁻¹, a zero-point energy of 80.5 meV per atom, and at 298 K an entropy of 22.3 and a heat capacity of 17.5 J/(K·mol of atoms). The lowest gap in the spectrum runs from 316 to 362 cm⁻¹.", "The forces are those of its calculated ferromagnetic order at 0 K.", "The remaining notes are on the crystal's structure and ground state.", "Learned potentials relaxed some other structures of this formula and put them higher, and DFT didn't calculate them, so one may still be lower.", "The magnetic order is undecided, since the lowest states are too close to rank with confidence."]}, "run_times": {"this_property": ["Our DFT code, r²SCAN single point, 276 runs (spin-polarised): from 12 s (20 atoms, 64 k-points) to 1.8 min (40 atoms, 32 k-points) on 16 vCPUs, summing to 4.2 h.", "Our DFT code, PBEsol single point (20 atoms, 36 k-points, spin-polarised): 24 s on 4 vCPUs (Intel Xeon).", "Our DFT code, PBEsol relaxation, 2 runs (20 atoms, spin-polarised): 22 s (36 k-points, 9 steps) and 25 s (144 k-points, 2 steps) on 16 vCPUs.", "Our DFT code, PBEsol single point with band energies, 3 runs (20 atoms, 144 k-points, spin-polarised): from 21 s (bands at 10 k-points) to 56 s (bands at 87 k-points) on 16 vCPUs, summing to 1.8 min.", "Our DFT code, PBEsol DFPT permittivity and Born charges with their ground state (20 atoms, 50 k-points, further k-points of its own for the field's response, spin-polarised): 84 s on 16 vCPUs (Intel Xeon).", "phonopy, phonon spectrum and thermal properties from given force constants (20 atoms): 6 s on 4 vCPUs (AMD EPYC).", "phonopy, phonon density of states from given force constants (20 atoms): 3 s on 4 vCPUs (AMD EPYC).", "phonopy, phonon dispersion from given force constants (20 atoms): 1 s on 4 vCPUs (AMD EPYC).", "Together these used 68 vCPU-hours."]}}